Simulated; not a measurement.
{"formula": "HfPdGa", "space_group": "P-62m", "property": "electric field gradients and quadrupole couplings", "method": {"name": "r²SCAN", "program": "our DFT code", "known_error": "In our tests on 74 crystals, 83 quadrupole couplings of various elements lay typically 10% from the measured ones, and within 25% four times in five, though small ones can be far off."}, "notes": ["The gradients are for atoms at rest. Vzz is the tensor's principal value of largest size. A coupling is the size of eQVzz/h, for the isotope's tabulated quadrupole moment Q (Stone, IAEA, INDC(NDS)-0833, 2021). A site's number counts its element's sites in the structure's order.", "Spin–orbit coupling is left out, which can move the gradients at and beside Hf. In our tests it moved some heavy elements' by next to nothing, and Bi's in Bi₂Se₃ by over half.", "The remaining notes are on the crystal's structure and ground state.", "A measured crystal that otherwise matches it is reported with a distortion to a lower symmetry, which the calculated one lacks."], "caution": "Some of these results are doubtful; see the notes after them.", "values": {"sites": {"Hf": {"Vzz_1e21_V_per_m2": 8.22, "asymmetry": 0.73, "isotope": "177Hf", "quadrupole_coupling_size_MHz": 669, "highest_NQR_line_MHz": 135}, "Pd1": {"Vzz_1e21_V_per_m2": 6.71, "asymmetry": 0.0, "isotope": "105Pd", "quadrupole_coupling_size_MHz": 107, "highest_NQR_line_MHz": 32.1}, "Pd2": {"Vzz_1e21_V_per_m2": 8.49, "asymmetry": 0.0, "isotope": "105Pd", "quadrupole_coupling_size_MHz": 135, "highest_NQR_line_MHz": 40.6}, "Ga": {"Vzz_1e21_V_per_m2": -3.23, "asymmetry": 0.89, "Vzz_axis": "at right angles to c", "isotope": "69Ga", "quadrupole_coupling_size_MHz": 13.3, "highest_NQR_line_MHz": 7.51}}}, "structure": {"cell": {"a": 7.158, "c": 3.462}, "sites": [["Hf", "3f", 0.3958, 0, 0], ["Pd", "1a", 0, 0, 0], ["Pd", "2d", "1/3", "2/3", 0.5], ["Ga", "3g", 0.732, 0, 0.5]], "relaxed_in": "r²SCAN", "starting_structure": "a calculated one from the Alexandria database"}, "ground_state": {"method": "r²SCAN", "program": "our DFT code", "energy_above_hull_meV_per_atom": 13, "magnetic_order": "none"}, "notes_on_the_results": {"notes": ["By Löwdin's projections, Ga's p orbital along the axis of Vzz holds 0.94 electrons, and the two across it 0.82 each on average. These counts move charge from anions to cations, so they compare only between sites with like neighbours, and to about 0.03 electron. In our tests an imbalance of under 0.2 electron followed the gradient poorly.", "The gradient at Pd1 and Pd2 is what is left of large parts that cancel. In our repeats of gradients over 0.3 × 10²¹ V/m² that passed our other checks, our DFT code's and VASP's sizes differed by over a quarter at 3 of 36 sites of Pd and 12 of 55 of Pt.", "At Hf, Pd1 and Pd2, a coarser mesh of k-points may change the gradient by up to a quarter, or by 0.04 × 10²¹ V/m² where it is small.", "Where the asymmetry is near 1, Vzz's sign and axis say little.", "The remaining notes are on the crystal's structure and ground state.", "The crystal lies 13 meV per atom above another structure of this formula, one built by analogy with a form of HfPdGe, in space group P2_1/m.", "Another structure of this formula, a measured one (COD 8102958) in space group P-62c, lies 8 meV per atom below the crystal."]}, "run_times": {"this_property": ["Our DFT code, r²SCAN single point with electric field gradients (9 atoms, 3,456 k-points): 68 s on 16 vCPUs (Intel Xeon).", "Our DFT code, r²SCAN single point with electric field gradients (9 atoms, 1,458 k-points): 2.1 min on 4 vCPUs (Intel Xeon).", "Our DFT code, r²SCAN single point (9 atoms, 686 k-points): 97 s on 4 vCPUs (Intel Xeon).", "Together these used 33 vCPU-minutes."]}}